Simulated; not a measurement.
{"film": "amorphous Sn–Zn oxide (Sn:Zn = 1:1)", "defect": "one added H", "series": "Added H atoms in amorphous Sn–Zn oxide (Sn:Zn = 1:1), from site to site", "method": "Plane-wave PAW DFT in our DFT code, at the one k-point (¼, ¼, ¼) and at the film's own fixed lattice. r²SCAN found the structures, with the middle of a smooth cutoff at 330 eV in the searches and then at 540 eV. HSE06, DD-PBE0 and HISS are single points at those structures, at 510 eV. DD-PBE0 has 1/ε∞ = 0.263 of exact exchange, by the film's calculated ε∞, and HISS is a double range-separated hybrid. An even number of electrons was relaxed without spin, and then tested for a lower magnetic state in r²SCAN, but in the hybrids only at saddles with a narrow gap. \"HSE06, relaxed\" is no single point, but has each structure converged again in HSE06. At each charge DFT relaxed starting structures about the site, and for a full shell that stayed there a learned potential proposed more. The lowest form at the site was taken, which needn't be the lowest in the cell. Where hops were searched, it then settled, step by step, into any lower minimum that it reaches with its electrons kept, either over less than 0.2 eV or, if that minimum is no hop away, by a way no higher than its lowest hop. Values are for the settled form unless they say otherwise. H was searched throughout one sphere, of radius 3.5 Å about an O, so its forms lie at different places. At +1 it's a hydroxyl. At −1 it was searched as H⁻ on metal, and separately as a hydroxyl beside two electrons that metals trap within 4.2 Å of the H, and a level takes the lower of those in each method unless it says otherwise. That second search mostly began by drawing two metals together as the O between them made way, or by making room for a lone pair on any Sn, Sb or Ge. It had no learned potential, hops or settling, so how fast its form arises is unknown, and charge 0 wasn't started from it. A formation energy has the Fermi level at the conduction edge, counts O from ½O₂ and H from ½H₂ at rest, and has Kumagai and Oba's correction for a charge's images. A level (q/q′) is the Fermi level at which those charges tie. Levels are counted from the same method's conduction edge in the perfect cell, with its atoms at rest, so a negative one is in the gap and a positive one in the band. That edge is at Γ, from a 2×2×2 mesh. Electrons that spread over more than a quarter of the atoms are the band's, and give no value. Atoms' shares and charges, lengths and harmonic wavenumbers are r²SCAN's. A free energy adds the ideal gas and three modes for each atom that comes or goes, and no other change in the film's vibrations or edges. To see whether the glass itself had relaxed, each full shell's form was undone, with any missing O put back in the best of up to 25 holes. A form one hop away wasn't, and may include such a gain. It's the end of one of the lowest few hops, and others may end lower. A metal counts as bonded to O and to H within 2.6 and 2.35 Å for Sn and 2.5 and 2.25 Å for Zn. A bond to O is broken or made if it passes that by 0.15 Å on both sides. Coordinates are in Å from the O, the vacant site, the H or the middle of two H.", "film's_making": "The film is modelled by 6 cubic and periodic cells of 155 atoms, with no surface and no hydrogen of their own. They're fully oxidised (Sn at +4, Zn at +2), so no cation dopes them, and they have no carriers. A learned potential cooled each from a melt, at 30 K/ps from 1,900 to 700 K, at no pressure. Its cations began mixed at random, and cells so small can't show whether they would separate. r²SCAN relaxed the cells to zero pressure, though a cube keeps a shear stress, mostly of 1 to 2 GPa, and aged them: it put a vacancy (neutral, and +2) or a proton at each O, or a hydride beside each metal atom, relaxed, undid that and relaxed again, and kept forms that were over 0.04 eV lower with no O–O or metal–metal bond. A wider search can still find lower ones. A sputtered or ALD film isn't made so, and its structure may differ.", "known_errors": "A random sample of defects was repeated, across some tens of amorphous oxides of In or Sn with various other cations. At the same structures, 34 r²SCAN levels differed in VASP by 0.03 eV, and 70 formation energies by 0.05 (root mean squares; 2 and 4% of the gap). From each method's conduction edge, 136 levels lay on average 0.53 eV higher in r²SCAN than in the RPA with G₀W₀'s edge, and 0.38 higher in HSE06 (20 and 14% of G₀W₀'s gap). DD-PBE0's and HISS's differed from the RPA's by 2 and 4% of it (root mean squares), though their gaps are 19 and 23% wider. None of those was a one-electron level, or that of a hydroxyl's own search. At 16 sites in ten oxides with other cations than In, Ga and Zn, about 50% more starts were added to r²SCAN's search for a hydroxyl at −1. Fourteen kept their energy within 0.05 eV. One came out 0.09 eV higher, and one 0.74 lower, which lowers its level by about a third of r²SCAN's gap. The following tests are of the same methods in amorphous In–Ga–Zn oxides. At 34 sites r²SCAN's search was repeated with twice the effort and another seed. Of their 60 forms, 49 kept their energy within 0.05 eV. Seven came out lower, by up to 0.4 eV (about 30% of r²SCAN's gap), and four higher, by up to 0.75. Forms in five compositions were relaxed again in cells eight times as large, in r²SCAN at the lower cutoff and with no new search. Some bare vacancies then gave their electrons to the band, and fell by 0.4 to 1.5 eV (30% of r²SCAN's gap or more), so the small cell can hold forms that a film wouldn't. They were all three neutral ones whose filled level lay within 0.3 eV of the conduction edge, three of 13 from there to 0.7, and seven of nine at +1 within 0.6, but none of 13 deeper forms. With electrons kept at the defect, 39 levels moved by 0.05 eV (root mean square; 4% of that gap), and 81 formation energies by 0.06, but 20 others, in which more than five atoms move over 0.5 Å, by 0.18 (15%). Those tests were made before the hydroxyl was searched at −1. With about twice the starts its energy stayed within 0.05 eV at 17 of 24 sites, fell at six, by up to 0.3 eV (about 25% of r²SCAN's gap), and rose at one, by 0.4. A site then also starts from the whole cell's other minima, which lowered about one in eight, by a median of 0.3 eV and up to 1.2. Others may be missed by as much. In cells eight times as large, 20 forms with two electrons trapped beside one H were relaxed again too. Five of the nine whose filled level lay over r²SCAN's conduction edge or within 0.3 eV of it gave them to the band, but none of 11 deeper ones. With their electrons kept, their levels moved by 0.05 eV (root mean square; 3% of r²SCAN's gap). With the hydroxyl, 13 r²SCAN levels differed in VASP by 0.02 eV (2% of the gap), and 11 lay on average 0.57 eV over the RPA's, HSE06's 0.36 over, DD-PBE0's 0.04 under and HISS's 0.06 over (19, 12, 1 and 2% of G₀W₀'s gap). The correction for images puts its whole charge at the H, which by a model of two point charges lowers its level by about 0.02 eV.", "lab_check": "Nothing that this method gives for defects in this film has been checked against measurements. Against six measured amorphous oxides with Sn or Mg, HSE06's gaps were on average 31% too narrow, and HISS's and DD-PBE0's 12 and 15% off (root mean squares). What follows is of the same method in oxides of In, Ga and Zn alone. We found no measured thermodynamic level or formation energy of this defect in an amorphous film, so those and their trends with composition are unchecked. r²SCAN and HSE06 make H a shallow donor in crystalline ZnO, In₂O₃ and β-Ga₂O₃, as H or muonium is observed to be, while DD-PBE0 and HISS put its (+1/−1) level 0.3 eV under β-Ga₂O₃'s conduction edge. In dense amorphous InGaZnO₄ each method makes the lowest H⁺ stabler than the lowest H⁻ up to the conduction edge, in all eight cells, and in HSE06 no neutral atom was stable at any of 58 sites, as measured carriers and muons imply. A hydroxyl beside two trapped electrons, which was searched after that check, is stabler than the cell's lowest H⁺ at the edge in one of them in DD-PBE0 and HISS, and in none in r²SCAN or HSE06. With no bar set, H⁻'s filled level there (at the 50 or so sites where it stood out from the valence band) was on average 27% shallower in HSE06 than a measured state that grows with H but may be OH's, and 3 to 6% deeper in HISS and DD-PBE0. Five of hydrogen's harmonic wavenumbers in crystalline ZnO and In₂O₃ were 5.3% from measured ones in r²SCAN (root mean square, with the stretches' anharmonicity taken out), which just misses our bar of 5%. HSE06's gap of amorphous InGaZnO₄ is 21% under measured ones, and DD-PBE0's and HISS's are 8 to 9% over.", "cell": {"atoms": "Sn31 Zn31 O93", "side_Å": 12.42, "film's_density_g/cm³": 6.2}, "site": "cell 4, site 118, an O that was chosen at random, apart from its cell's others", "cell's_gap_eV": {"r²SCAN": 1.23, "HSE06": 2.33, "DD-PBE0": 3.16, "HISS": 3.25, "HSE06, relaxed": 2.43}, "calculated_static_permittivity_in_the_correction": 13.5, "charges": [{"charge": "+1", "starting_structures": "57, of which 11 went to another place or bonding", "hydrogen_is": "a hydroxyl", "hydrogen": [{"nearest_O_Å": 0.983, "next_O_Å": 1.85, "between_those_O_Å": 2.82, "nearest_O's_metals": "Zn at 1.94 Å (4 O), Sn at 2.13 Å (6 O)", "Bader_charge_e": 0.61}], "from_the_chosen_site_Å": 3.08, "film's_change": {"furthest_move": "Zn by 0.86 Å", "move_over_0.5_Å": "4 Zn and 3 O", "bonds_broken": "6 Zn–O", "bonds_made": "1 Sn–O and 4 Zn–O"}, "atoms_within_3.5_Å_xyz": "H 0.00 0.00 0.00; O 0.78 -0.59 -0.07; O -1.65 0.83 -0.06; Zn 0.29 -1.99 -1.32; Sn 2.20 -0.33 1.50; Sn -2.73 -0.89 0.16; O -1.74 -1.81 -1.47; Zn -1.01 -0.40 2.76; O 2.00 1.73 1.36; O -1.69 -1.81 1.65; O 0.60 2.81 -0.86; Sn -1.34 2.35 -1.42; Zn 2.31 2.01 -0.55; O 0.94 -0.91 3.00; O -1.29 1.68 2.55; O -0.88 1.14 -3.00; Zn 0.42 2.49 2.19; O 0.24 -1.36 -3.16", "H's_wavenumbers_cm⁻¹": [3376, 1147, 736], "formation_energy_eV": {"r²SCAN": -1.18, "HSE06": -1.15, "DD-PBE0": -0.82, "HISS": -1.05, "HSE06, relaxed": -1.09}, "of_which_the_images'_correction_in_r²SCAN_eV": 0.12}, {"charge": "0", "searched_without": "any start from the hydroxyl beside trapped electrons, which with one electron may be a form too, and the lowest", "starting_structures": "2, of which 1 trapped their charge elsewhere in the film and 1 gave electrons to the conduction band", "no_form": "r²SCAN found none here, and the hybrids weren't tried."}, {"charge": "−1", "searched_as": "H⁻ on metal", "starting_structures": "45, of which 5 went to another place or bonding and 18 gave electrons to the conduction band", "hydrogen_is": "H on metal", "hydrogen": [{"nearest_O_Å": 2.334, "its_metals": "Zn at 1.59 Å (3 O), Sn at 1.88 Å (5 O)", "Bader_charge_e": -0.43}], "from_the_chosen_site_Å": 3.01, "film's_change": {"furthest_move": "Zn by 1.21 Å", "move_over_0.5_Å": "3 Zn, 2 O and 1 Sn", "bonds_broken": "1 Sn–O and 6 Zn–O", "bonds_made": "1 Sn–O and 2 Zn–O"}, "atoms_within_3.5_Å_xyz": "H 0.00 0.00 0.00; Zn -0.60 0.73 1.28; Sn 1.87 -0.12 -0.05; O 1.21 -0.20 -1.99; O -1.25 -0.97 2.08; O 2.03 1.86 0.22; O 1.83 -0.90 1.89; O 1.63 -2.23 -0.43; O -1.57 -2.10 -1.22; Sn 0.25 -1.98 -2.13; O -1.47 2.38 1.04; O -2.69 0.65 -1.15; Zn -1.70 -2.33 0.88; O 0.23 1.05 3.05", "H's_wavenumbers_cm⁻¹": [1817, 1133, 616], "highest_filled_Kohn–Sham_level_with_over_8%_on_H,_where_near_or_over_the_valence_edge_eV": {"r²SCAN": -0.93, "HSE06": -1.92, "DD-PBE0": -2.73, "HISS": -2.8, "HSE06, relaxed": -1.96}, "formation_energy_eV": {"r²SCAN": 1.49, "HSE06": 1.29, "DD-PBE0": 0.91, "HISS": 0.69, "HSE06, relaxed": 1.23}, "of_which_the_images'_correction_in_r²SCAN_eV": 0.13}, {"charge": "−1", "searched_as": "a hydroxyl beside two trapped electrons", "starting_structures": "129, of which 83 gave electrons to the conduction band, 10 went to another place or bonding and 7 trapped their charge elsewhere in the film", "hydrogen_is": "a hydroxyl", "hydrogen": [{"nearest_O_Å": 0.972, "next_O_Å": 1.99, "between_those_O_Å": 2.56, "nearest_O's_metals": "Zn at 2.02 Å (6 O), Sn at 2.12 Å (7 O), Sn at 2.40 Å (4 O)", "Bader_charge_e": 0.59}], "trapped_electrons": {"of_the_highest_filled_level": "Sn with 4 O has 35% (and gains 1.01 e)"}, "from_the_chosen_site_Å": 3.33, "film's_change": {"furthest_move": "O by 1.14 Å", "move_over_0.5_Å": "7 O, 4 Zn and 1 Sn", "bonds_broken": "2 Sn–O and 7 Zn–O", "bonds_made": "2 Sn–O and 5 Zn–O"}, "atoms_within_3.5_Å_xyz": "H 0.00 0.00 0.00; O 0.16 -0.77 0.58; O -0.46 -0.45 -1.88; Zn 0.02 0.06 2.42; O -0.25 2.41 0.06; Sn -0.13 -2.29 -0.87; Zn -2.03 0.61 -1.46; O 1.87 1.08 1.61; O -2.76 -0.16 0.33; Sn 2.52 -0.76 1.00; O 2.22 1.37 -1.40; Zn 0.82 0.87 -2.71; Sn 1.85 2.54 0.22; O -1.32 1.57 2.50; O -1.83 -2.95 0.04", "H's_wavenumbers_cm⁻¹": [3612, 986, 734], "trapped_electrons'_Kohn–Sham_level_eV": {"r²SCAN": -0.12, "HSE06": -0.71, "DD-PBE0": -1.47, "HISS": -1.27, "HSE06, relaxed": -0.83}, "formation_energy_eV": {"r²SCAN": 0.5, "HSE06": 0.34, "DD-PBE0": -0.01, "HISS": 0.13, "HSE06, relaxed": 0.26}, "of_which_the_images'_correction_in_r²SCAN_eV": 0.1, "relaxed_at_+1,_in_r²SCAN_at_the_lower_cutoff": {"over_the_form_given_at_+1_eV": 0.54, "film's_furthest_atom_from_its_first_place_Å": 1.21}}], "level_(+1/−1)_from_the_conduction_edge_eV": {"r²SCAN": 0.84, "HSE06": 0.75, "DD-PBE0": 0.4, "HISS": 0.59, "HSE06, relaxed": 0.68}, "that_level_with_each_form_at_−1_eV": {"searched as H⁻ on metal": {"r²SCAN": 1.33, "HSE06": 1.22, "DD-PBE0": 0.87, "HISS": 0.87, "HSE06, relaxed": 1.16}, "searched as a hydroxyl beside two trapped electrons": {"r²SCAN": 0.84, "HSE06": 0.75, "DD-PBE0": 0.4, "HISS": 0.59, "HSE06, relaxed": 0.68}}, "stable_charge_at_the_conduction_edge,_before_any_hop": {"r²SCAN": "+1", "HSE06": "+1", "DD-PBE0": "+1", "HISS": "+1", "HSE06, relaxed": "+1"}, "those_methods_agree_on_it": true, "notes": ["At charge +1, the film doesn't go back once the defect is undone, but in r²SCAN stays 0.07 eV over where it began.", "In the first form at −1, the film doesn't go back once the defect is undone, but in r²SCAN stays 0.26 eV over where it began.", "In the second form at −1, in r²SCAN, the highest filled level lies over the conduction edge or within 0.3 eV of it, so in a larger cell the band may take its electrons.", "In the second form at −1, the film doesn't go back once the defect is undone, but in r²SCAN stays 0.24 eV over where it began."], "note_on_the_runs": "A run of rough relaxations has up to four, with the time of all and the steps of the longest.", "run_times": ["rough r²SCAN relaxations of a search, in our DFT code, 69 runs (155 to 156 atoms): 64 to 2,685 s each on 4 vCPUs (AMD EPYC, Intel Xeon).", "relaxations with a learned potential, and not DFT, 2 runs (156 atoms): 6 to 7 s each on one shared H100.", "r²SCAN relaxation and single point, in our DFT code, 7 runs (155 to 156 atoms): 224 to 358 s each on 8 vCPUs (AMD EPYC, Intel Xeon).", "single points in HSE06, DD-PBE0, HISS, with the search for lower states, in our DFT code, 4 runs (155 to 156 atoms): 41 to 51 s each on one H100.", "HSE06 relaxation and single point, in our DFT code, 4 runs (155 to 156 atoms): 20 to 25 s each on one H100.", "r²SCAN force constants by finite differences, in our DFT code, 3 runs (156 atoms): 328 to 650 s each on 8 vCPUs (Intel Xeon).", "the molecule H₂ in each method, in our DFT code (2 atoms): 148 s on 8 vCPUs (AMD EPYC).", "single points in r²SCAN, HSE06, DD-PBE0, HISS, with the search for lower states, in our DFT code (155 atoms): 147 s on one H100.", "single points in HSE06, with the search for lower states, in our DFT code (155 atoms): 39 s on one H100."]}